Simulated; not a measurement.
{"material": "amorphous Al₉₄Si₆ oxynitride with 28% N", "nominal_atomic_percent": {"Al": 40.13, "N": 16.04, "O": 41.26, "Si": 2.56}, "how_its_cells_were_made": "The learned potential PET-MAD-S 1.6 cooled 6 melts of about 100 atoms (starting temperature 3600 to 3900 K) at 79 to 85 K/ps, with its pressure corrected to DFT's, to 45% of their starting temperature, and then to 300 K in a few ps. VASP, in r²SCAN+rVV10 without spin, then relaxed each glass's atoms and volume at 0 K. Springs kept the hot anions from pairing. So fast a quench leaves more disorder than a real glass has, and the composition may really crystallise or unmix.", "cell": "Number 4 of 6. One cell's values scatter about the glass's.", "atoms_in_the_cell": {"Al": 40, "N": 16, "O": 40, "Si": 2}, "structure": {"method": "A learned potential's quench, last relaxed in r²SCAN+rVV10 by our DFT code.", "cubic_cell_side_angstrom": 10.32, "positions_angstrom": {"Al": [[6.6, 4.46, 10.05], [0.56, 3.06, 7.42], [2.54, 4.28, 2.33], [0.26, 7.99, 9.7], [8.65, 4.53, 8.3], [0.1, 5.91, 1.93], [2.48, 7.66, 1.62], [6.19, 10.0, 8.23], [3.93, 5.8, 4.49], [5.15, 3.16, 4.84], [2.72, 8.39, 6.61], [10.28, 3.04, 2.91], [6.01, 4.32, 6.96], [2.22, 2.17, 4.69], [1.04, 10.25, 7.26], [5.35, 1.38, 0.34], [9.79, 0.48, 4.53], [9.64, 3.31, 10.31], [4.09, 0.13, 5.89], [1.64, 9.27, 4.22], [8.61, 0.7, 1.66], [5.37, 7.86, 6.84], [0.85, 0.85, 9.75], [3.07, 10.12, 1.11], [8.16, 6.56, 5.63], [6.94, 9.61, 5.09], [5.04, 0.96, 3.35], [8.43, 1.3, 6.71], [0.85, 4.99, 4.93], [4.88, 8.13, 3.73], [4.86, 6.14, 1.93], [1.4, 5.44, 9.52], [0.04, 7.34, 6.88], [8.23, 3.9, 5.38], [3.97, 4.38, 9.82], [4.5, 7.6, 9.43], [3.37, 5.52, 7.01], [7.46, 6.08, 2.83], [7.99, 1.54, 9.61], [5.58, 3.59, 2.1]], "N": [[4.56, 4.58, 5.91], [4.28, 4.53, 3.03], [3.58, 7.04, 2.94], [9.64, 1.45, 0.24], [1.1, 6.84, 0.64], [5.13, 3.21, 0.4], [5.66, 9.65, 6.46], [7.69, 0.62, 8.15], [4.02, 1.65, 4.81], [3.79, 7.29, 7.65], [9.07, 6.84, 2.57], [1.02, 8.63, 6.15], [7.95, 3.36, 9.53], [7.89, 8.11, 4.71], [6.21, 8.04, 8.61], [0.11, 4.23, 8.86]], "O": [[8.85, 8.17, 9.82], [3.51, 8.51, 0.33], [4.62, 6.08, 0.15], [9.72, 3.83, 4.36], [1.34, 0.69, 4.51], [10.19, 9.16, 3.8], [7.08, 1.16, 0.81], [6.09, 7.18, 2.64], [6.04, 2.44, 3.33], [5.04, 0.34, 9.34], [10.01, 0.64, 6.32], [2.46, 4.46, 0.59], [1.29, 5.34, 3.17], [3.37, 9.02, 4.9], [7.76, 5.85, 9.33], [8.23, 9.48, 2.29], [2.22, 1.04, 0.39], [7.99, 0.7, 5.06], [4.46, 0.67, 1.75], [0.76, 9.54, 9.0], [1.09, 1.59, 8.15], [5.47, 4.55, 8.59], [5.69, 9.73, 3.79], [9.46, 1.5, 3.03], [6.71, 4.92, 1.62], [9.95, 4.15, 1.53], [5.14, 7.1, 5.21], [2.88, 10.16, 7.12], [1.48, 3.4, 5.87], [9.95, 6.0, 5.76], [7.51, 5.27, 4.41], [0.75, 6.83, 8.41], [1.76, 2.87, 3.1], [8.56, 7.45, 7.32], [9.1, 3.06, 6.84], [2.37, 5.91, 5.53], [2.8, 4.83, 8.51], [6.67, 3.01, 5.86], [2.13, 9.25, 2.4], [7.65, 5.11, 6.83]], "Si": [[7.82, 7.44, 8.84], [8.83, 8.35, 3.28]]}}, "density": {"method": "The volume that VASP's r²SCAN+rVV10 gave after the learned potential's quench.", "known_error": "It was 4% from the measured density (root mean square) in 45 oxide glasses and dense films.", "g_per_cm3": 3.02}, "thermal_conductivity": {"method": "Calculated by the harmonic theory of Allen and Feldman, in r²SCAN+rVV10 without spin, by our plane-wave PAW DFT code. That relaxed the cell's atoms again at its volume, to 0.003 eV/Å, and found its force constants by perturbation theory, at 500 eV and Γ. They were interpolated to 4×4×4 wavevectors, with the long-ranged forces of the Born charges. A mode's diffusivity sums its couplings to the others by the heat flux, and we gave that sum's delta function a Gaussian's standard deviation of 1.6 meV, which is four spacings of the lower half of the modes. The modes have Bose–Einstein statistics, and the structure is frozen at every temperature. Anharmonicity, the long free paths of sound waves, any electrons' heat and a film's interfaces are left out.", "known_error": "It usually reads low, and it failed its check on films. For about 55 bulk oxide glasses at room temperature, it gave a median 0.8 of the measured value, and 0.65 to 1.1 for eight in ten. About a quarter of those were measured as diffusivities, which we multiplied by our own heat capacities. For 19 oxide and nitride films the median was 0.8 too, but that range was 0.5 to 1.6, and it predicted the changes between one laboratory's films no better than assuming none. In–Zn and In–Ga–Zn oxides read 0.45 to 0.75, and no oxide of Hf or Zr could be checked. Other temperatures are nearly unchecked, and the cold values can be much lower still, as Si₃N₄'s was at 100 K.", "cautions": ["Some of these results are doubtful; see the notes after them."], "at_300_k_w_per_m_k": 1.4, "along_x_y_and_z_at_300_k_w_per_m_k": [1.39, 1.33, 1.48], "by_temperature_w_per_m_k": {"100 K": 0.53, "150 K": 0.844, "200 K": 1.09, "250 K": 1.27, "300 K": 1.4, "400 K": 1.57, "500 K": 1.67, "600 K": 1.73}, "notes_on_the_results": {"cautions": ["In this cell, halving or doubling the Gaussian changes the value at 100 K by 15%."]}}, "dielectric_response": {"method": "Perturbation theory in r²SCAN+rVV10 by our DFT code, on a shifted 2×2×2 mesh, with the ions' part from the harmonic modes at Γ. One soft mode can dominate that part in a cell.", "known_error": "These weren't themselves checked against measurements. In 356 oxide cells both constants were a median 2% above those of a method in VASP, whose static constant erred by about 25% against measured oxides. That one was 1.6 to 1.8 times too high for five of nine films with much La or Zr, and only 0.4 to 0.6 of the four highest measured constants, those of Nb₂O₅, SrTa₂O₆, LaLuO₃ and a bismuth borate.", "electronic_dielectric_constant": 3.15, "static_dielectric_constant": 7.72, "mean_born_charges_e": {"Al": 2.65, "N": -2.2, "O": -1.93, "Si": 3.14}}, "run_times": ["r²SCAN+rVV10 relaxation, perturbation theory with a field and Allen–Feldman sums in our DFT code (98 atoms): 318 s on 16 vCPUs (AMD EPYC)."]}